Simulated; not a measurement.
{"formula": "CaGe4O9", "space_group": "C2", "property": "surface energy and band edges", "of": {"face": "(2 0 -1)", "terminations": ["O, with Ge at 1.71 Å beneath it as cut", "O, with O at 0.17 Å, Ge at 0.46 Å, O at 0.76 Å and Ge at 1.71 Å beneath it as cut"]}, "method": {"name": "r²SCAN on a slab", "program": "dft"}, "notes": ["The cut isn't flat, but goes round some atoms.", "The cut breaks 8.0 Ge–O (1.78 to 1.92 Å) and 6.0 Ca–O (2.39 to 2.50 Å) bonds per nm², for the two new faces together.", "The slab's two sides differ, so its energy and stress are their means, and any pair of numbers is in the order of the terminations.", "The slab is bare and stoichiometric. A learned potential (PET-OMat) chose its cut.", "The remaining notes are on the crystal's structure and ground state.", "The gap in r²SCAN is typically 20 to 30% too narrow, by our tests."], "caution": "Some of these results are doubtful; see the notes after them.", "values": {"mean_surface_energy_J_per_m2": null, "ionisation_energy_eV": null, "electron_affinity_eV": null}, "structure": {"cell": {"a": 7.208, "b": 11.119, "c": 4.715, "beta": 116.13}, "sites": [["Ca", "2a", 0, 0, 0], ["Ge", "2a", 0, 0.6865, 0], ["Ge", "2b", 0, 0.5105, 0.5], ["Ge", "4c", 0.2249, 0.286, 0.3173], ["O", "2a", 0, 0.2295, 0], ["O", "4c", 0.1051, 0.8168, 0.8467], ["O", "4c", 0.1441, 0.5718, 0.8755], ["O", "4c", 0.2017, 0.4211, 0.4918], ["O", "4c", 0.2218, 0.6731, 0.4023]], "relaxed_in": "r²SCAN", "starting_structure": "a calculated one from the Open Quantum Materials Database", "slab": {"atoms": 70, "thickness_A": 17.0, "surface_cell": {"a": 7.15, "b": 7.15, "gamma": 102.0}}}, "ground_state": {"method": "r²SCAN", "program": "dft", "energy_above_hull_meV_per_atom": 27, "magnetic_order": "none"}, "notes_on_the_results": {"notes": ["As cut, the slab has an electric field inside, from a polar cut or from charge that passes between its sides, and it wasn't relaxed. Another termination of this face needn't have one. Such a field tilts a slab's levels, and makes its energy depend on its thickness. So its figures are unreliable, and none is given as a value."], "on_the_method": {"known_error": "None applies, since it gives no value."}}, "run_times": {"this_property": ["The learned potential PET-OMat, first guess at the structure, which DFT may not use (14 atoms): 8 s on 4 vCPUs (Intel Xeon).", "The learned potential PET-OMat, screening and relaxations of candidate slabs, 5 runs (at most 128 atoms): from 1.8 min (1 face) to 11 min (12 faces) on 16 vCPUs, summing to 21 min.", "r²SCAN relaxation in a fixed cell, 6 runs (cell with vacuum): from 44 s (42 atoms, 9 k-points, 6 steps) to 97 s (42 atoms, 9 k-points, 13 steps) on 16 vCPUs (AMD EPYC), summing to 6.7 min.", "r²SCAN single point, 22 runs: from 19 s (56 atoms, 6 k-points, cell with vacuum) to 6.8 min (84 atoms, 54 k-points, cell with vacuum) on 16 vCPUs (AMD EPYC), summing to 32 min.", "r²SCAN single point, 7 runs: from 9 s (14 atoms, 80 k-points) to 89 s (42 atoms, 4 k-points, cell with vacuum) on 4 vCPUs (AMD EPYC), summing to 3.8 min.", "r²SCAN single point with band energies, 3 runs (cell with vacuum): from 81 s (70 atoms, 9 k-points, bands at 20 k-points) to 2.7 min (70 atoms, 16 k-points, bands at 20 k-points) on 16 vCPUs (AMD EPYC), summing to 6.0 min.", "r²SCAN single point with band energies, 2 runs (14 atoms, bands at 1 k-point): 8 s (36 k-points) and 9 s (45 k-points) on 4 vCPUs (AMD EPYC).", "HSE06 single point with band energies (14 atoms, 36 k-points, bands at 3 k-points): 29 s on 16 vCPUs (AMD EPYC).", "HSE06 single point, 3 runs (cell with vacuum): from 7.4 min (42 atoms, 4 k-points) to 27 min (56 atoms, 6 k-points) on 16 vCPUs (AMD EPYC), summing to 44 min.", "Together these used 30 vCPU-hours.", "These runs were for 7 cuts of its faces together."]}}